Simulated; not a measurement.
{"formula": "CaCN2", "space_group": "R-3m", "property": "point defect", "of": {"defect": "O on N's site"}, "method": {"name": "HSE06 supercell at one k-point, with the atoms held where r²SCAN left them after a search in PBEsol, and corrected for its size", "program": "VASP 6.6.1, with our DFT code for the band gap and the permittivities, and pydefect 0.10.1 for the correction", "known_error": "Twenty donors' levels were 0.13 eV from measured ones on average, but the eight deeper than 0.1 eV were 0.3 off and the worst 1.2."}, "notes": ["Charges from +1 to −3 were calculated, in a supercell of 64 atoms whose images lie 9.8 Å apart. There, at one mean-value k-point, away from Γ, VASP relaxed 16 defect structures with PBEsol, and then, with r²SCAN, the best at each charge that the defect held. A relaxation stops, often at its first step in the second functional, once it is predicted to gain under 4 meV more in the first or 8 meV in the second, and that gain is counted. One that runs out of steps may have up to 50 meV left. The size correction (after Kumagai and Oba) uses a static permittivity of 6.1 to 10.3 by axis.", "Only the nearest neighbours are listed, so longer bonds may be left out.", "The remaining notes are on the crystal's structure and ground state.", "The gap in r²SCAN is typically 20 to 30% too narrow, by our tests."], "caution": "Some of these results are doubtful; see the notes after them.", "values": {"host_band_gap_eV": 4.82, "stable_charges": [1, -1], "further_charges_may_be_stable": true, "transition_levels": [{"charges": "+1/-1", "above_valence_band_eV": 3.16, "below_conduction_band_eV": 1.66}]}, "structure": {"cell": {"a": 3.683, "c": 14.795}, "sites": [["Ca", "3a", 0, 0, 0], ["C", "3b", 0, 0, 0.5], ["N", "6c", 0, 0, 0.417]], "relaxed_in": "r²SCAN", "starting_structure": "a measured one from the Crystallography Open Database"}, "ground_state": {"method": "r²SCAN", "program": "our DFT code", "energy_above_hull_meV_per_atom": 0, "magnetic_order": "none"}, "notes_on_the_results": {"notes": ["VASP then ran HSE06 on five of the defect's structures and on the perfect cell, with the atoms held. Those are the states that were stable in r²SCAN or might become so, and the hybrid hasn't tested any other charge. The valence-band top is the perfect cell's highest level, moved by r²SCAN's step from its k-point to the true top, and the gap of 4.8 eV is HSE06's by our DFT code.", "The study in r²SCAN has these doubts. At a charge of −3, but for the move of the conduction-band bottom to HSE06's, electrons are bound hardly more deeply than in the perfect crystal, if at all, and may lie on the host. So that charge isn't counted. Whether a charge more negative than −1 is stable isn't known, since that turns on an energy that this method can't give. The hybrid ran only on its structures, so a level beside a charge of −3 isn't settled here either.", "As the Fermi level rises through the gap, the defect's charge goes from +1 to −1. (+1/−1) lies 3.16 eV above the valence-band top and 1.66 eV below the conduction-band bottom. It takes more than one electron at once, but there the charge 0 lies 0.01 eV higher, so near that a negative U isn't shown.", "Counting from the valence-band top, the study from r²SCAN's energies, in the same gap, has (+1/0) at 2.96 eV; (0/−1) at 2.98 eV; (−1/−3) at 4.77 eV. Not all of that study's levels are settled.", "At a charge of +1, it has 1 C at 1.22 Å, where N had 1 C at 1.23 Å. At a charge of −1, it has 3 Ca at 2.11 to 2.16 Å and 1 C at 2.35 Å, where N had 1 C at 1.23 Å, and lies 0.5 Å off the site, and one C atom has moved 0.9 Å away from the defect's site.", "At a charge of −3, HSE06 leaves a force of 0.7 eV/Å, net of any in the perfect cell, on an atom of a localised state that misses being stable by 0.18 eV, so that state might gain up to some tenths of an eV by relaxing.", "HSE06 often makes so wide a gap too narrow, by a few tenths of an eV or, in the widest, by over 2 eV, so levels may lie further from one edge or both than is given, and one just inside the true gap may be missed."]}, "run_times": {"this_property": ["Our DFT code, r²SCAN single point (4 atoms, 196 k-points): 3 s on 4 vCPUs (AMD EPYC).", "Our DFT code, HSE06 single point with band energies (4 atoms, 108 k-points, bands at 3 k-points): 8 s on 16 vCPUs (AMD EPYC).", "Our DFT code, r²SCAN single point with band energies (4 atoms, 320 k-points, bands at 4 k-points): 5 s on 4 vCPUs (AMD EPYC).", "Our DFT code, r²SCAN DFPT Γ-point phonons, permittivity and Born charges with their ground state (4 atoms, 196 k-points, further k-points of its own for the field's response): 13 s on 4 vCPUs (AMD EPYC).", "pydefect, finite-size charge corrections, 22 runs: 2 to 4 s each on 4 vCPUs, summing to 53 s.", "Its runs, timed or not, include those on the perfect crystal, and the semilocal search for the defect's structures."]}}